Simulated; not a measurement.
{"formula": "H3B3O6", "space_group": "Pnma", "property": "Bader charges", "method": {"name": "r²SCAN+rVV10, with Bader's analysis of the density", "program": "our DFT code", "known_error": "In our tests on over 100 crystals, our DFT code's and VASP's mean charges of an element differed by 0.01 e in the median, and by about 0.3 e at most, in perchlorates, where our DFT code's match a calculation with all the electrons."}, "notes": ["Sites are numbered by element in the order of the structure's list, and are given only where an element's atoms differ by 0.05 e or more.", "A Bader charge is not an oxidation state: in a salt it's usually smaller, and in an alloy it also counts how the atoms share the space.", "Our own script averages the atoms' charges, and gives any maximum of the density on a bond between two like atoms of a non-metal or metalloid to those atoms.", "The remaining notes are on the crystal's structure and ground state.", "A real form can lie above another if it is made at high pressure or temperature. DFT can also misrank two forms, as r²SCAN puts rutile above anatase, and hcp Co above bcc.", "In a crystal of molecules, the gap in r²SCAN+rVV10 was typically 35 to 45% narrower than by G₀W₀ in our tests."], "structure": {"cell": {"a": 9.691, "b": 5.829, "c": 7.912}, "sites": [["H", "4c", 0.0403, 0.25, 0.2003], ["H", "4c", 0.2049, 0.25, -0.0155], ["H", "4c", 0.4675, 0.25, 0.0265], ["B", "4c", 0.1729, 0.25, 0.4985], ["B", "4c", 0.2934, 0.25, 0.7602], ["B", "4c", 0.4181, 0.25, 0.502], ["O", "4c", 0.0432, 0.25, 0.0752], ["O", "4c", 0.0535, 0.25, 0.4083], ["O", "4c", 0.1715, 0.25, 0.6718], ["O", "4c", 0.2964, 0.25, 0.4108], ["O", "4c", 0.2973, 0.25, 0.9323], ["O", "4c", 0.4159, 0.25, 0.6751]], "relaxed_in": "r²SCAN+rVV10", "starting_structure": "a measured one from the Crystallography Open Database"}, "values": {"mean_charges_e": {"H": 0.66, "B": 2.43, "O": -1.55}, "charges_of_unlike_sites_e": {"O1": -1.47, "O2": -1.45, "O3": -1.63, "O4": -1.63, "O5": -1.46, "O6": -1.63}, "mean_basin_volumes_Å3": {"H": 1.6, "B": 1.5, "O": 17.1}}, "ground_state": {"method": "r²SCAN+rVV10", "program": "our DFT code", "energy_above_hull_meV_per_atom": 18, "magnetic_order": "none"}, "notes_on_the_results": {"notes": ["The remaining notes are on the crystal's structure and ground state.", "Its volume ends 8% smaller and its cell's b ends 7% shorter than in the measured structure from which it began. The calculation leaves out thermal and zero-point expansion.", "The crystal lies 18 meV per atom above another structure of this formula, a measured one (COD 9016135) in space group P2_1/c, whose strongest bonds, judged by their lengths, form chains."]}, "run_times": {"this_property": ["Our DFT code, r²SCAN+rVV10 single point with Bader charges (48 atoms, 90 k-points): 23 s on 16 vCPUs (AMD EPYC)."]}}